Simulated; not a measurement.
{"formula": "Pd4Au5Ga", "space_group": "C2/m", "property": "optical response and colour of a metal", "method": {"name": "r²SCAN", "program": "dft", "known_error": "In our tests on 21 metals, its reflectance near 633 nm missed the measured one by 4 percentage points in the median, but by 19 to 28 in copper, TiN and AuAl₂, and in an earlier test by 38 in VN."}, "notes": ["The spectrum is that of independent particles, without local fields or spin–orbit coupling. The free electrons' damping isn't calculated, but taken as 0.1 eV. The transitions between bands are smeared by 0.1 eV, and their lifetimes, which would smooth peaks and dips, are left out.", "A reflectance is a flat surface's at normal incidence, and the colour is that of its mirror reflection in daylight. They and ε are means over polarisations. The film is free-standing and has that mean ε, and the sunlight is AM1.5G. The sphere is far smaller than the wavelength, and a value for a range is a mean over photon energy.", "r²SCAN puts the filled d bands of Au too high, so any transitions from them begin too low, in a true metal by some tenths of an eV.", "The lowest plasmon is taken as the first energy at which ε₁ rises through zero with an ε₂ under 2, or under 5 if that zero is sharp."], "structure": {"cell": {"a": 14.483, "b": 4.202, "c": 5.632, "beta": 109.13}, "sites": [["Pd", "4i", 0.1873, 0, 0.591], ["Pd", "4i", 0.4151, 0, 0.2445], ["Au", "2a", 0, 0, 0], ["Au", "4i", 0.2069, 0, 0.1006], ["Au", "4i", 0.3896, 0, 0.721], ["Ga", "2c", 0, 0, 0.5]], "relaxed_in": "r²SCAN", "starting_structure": "a calculated one from the Alexandria database"}, "values": {"unscreened_plasma_energy_of_free_electrons_eV": 5.65, "least_unscreened_plasma_energy_over_polarisations_eV": 5.21, "polarisation_of_plasmon_and_onset": "in the direction in which the crystal conducts best", "lowest_plasmon_eV": null, "interband_onset_eV": null, "reflectance_percent": {"450 nm": 52, "550 nm": 59, "633 nm": 63, "650 nm": 63}, "permittivity_at_633_nm": {"ε1": -8.5, "ε2": 17}, "interband_ε2": {"0.5 eV": 46, "0.75 eV": 27, "1 eV": 33, "1.25 eV": 34, "1.5 eV": 24, "2 eV": 16, "3 eV": 9.6, "5 eV": 5.5}, "plasmonic_quality_−ε1/ε2_at_633_nm": 0.5, "colour_CIELAB": {"L*": 82, "a*": 0, "b*": 6, "C*": 6}, "sunlight_absorbed_by_an_opaque_piece_percent": 34, "daylight_through_a_10_nm_film_percent": 29, "width_of_hyperbolic_range_eV": 0.0, "absorption_of_a_small_sphere_in_water_um2_per_um3": {"400 to 700 nm": 21, "700 to 1350 nm": 4.5}, "mean_interband_ε2_from_800_to_2500_nm": 31}, "ground_state": {"method": "r²SCAN", "program": "dft", "energy_above_hull_meV_per_atom": 30, "magnetic_order": "none"}, "notes_on_the_results": {"notes": ["The free electrons' plasma energy is 5.65 eV (6.2 at 46° from a, 5.5 at 27° from c and 5.2 along b). The plasmon is given for light polarised in the direction in which the crystal conducts best. That polarisation's ε₁ first rises through zero at 5.09 eV, but with an ε₂ of 5.1 that is too damped to count as a plasmon. That polarisation has no plasmon up to 24 eV.", "Up to 8 eV, the mean ε₂ of the transitions between bands has a local peak of 37 at 1.1 eV. For light polarised in the direction in which the crystal conducts best, the ε₂ of the transitions between bands is already over 1 at 0.3 eV, the lowest energy that is looked at, so no onset is given.", "At 633 nm, depending on the polarisation, the reflectance runs from 60 to 64%, a contrast of 4 points.", "The absorption of a small sphere of it in water has no strong, clear peak between 0.5 and 5 eV, but rises to 70 μm² per μm³ by 5 eV. The sphere's plasmon needs ε₁ near −3.5 and a small ε₂.", "From 6.73 eV to 7.40 eV, ε₁ is negative for one polarisation and positive for another, and that is the widest of several such stretches. But to count as hyperbolic it has to be larger in size than ε₂ in both, and no such range is 0.05 eV wide. Within that stretch it comes nearest at 6.90 eV, where ε is −0.16 + 4.8i at 22° from a and 0.15 + 4.7i at 41° from c."]}, "run_times": {"this_property": ["r²SCAN single point with independent-particle optics (10 atoms, 384 k-points, 160 bands, k·p interpolation between the k-points): 80 s on 16 vCPUs (AMD EPYC)."]}}